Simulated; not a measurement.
{"formula": "LaY3O6", "space_group": "Ia-3", "property": "lattice thermal conductivity", "of": {"temperature_K": 600}, "method": {"name": "the phonons' Boltzmann equation with three-phonon, four-phonon and isotope scattering, and wave-like tunnelling between branches, on forces from r²SCAN", "program": "The DFT code, phono3py 4.13 and FourPhonon 1.3, with our own scripts for the force constants", "known_error": "In our test of r²SCAN near 300 K on 44 crystals that are bonded in three dimensions, it lay typically 13% above single crystals' measured values and 50% above polycrystals', and one in ten was off by a factor of 2."}, "notes": ["The conductivity is the ordered model's. Scattering by disorder is left out, so the disordered alloy's may be several times lower, above all where it mixes unlike masses.", "The conductivity is a mean over directions, for the perfect lattice as it is at 0 K, whether or not that survives to this temperature.", "The force constants were fitted to the forces in 36 randomly displaced supercells, with Born charges found by perturbation theory with r²SCAN.", "The strongest bonds set the cubic forces' share, which says little of a loosely held atom.", "The carriers' medians are weighted by the heat that each mode carries, and that of the free path needn't be the product of the other two. These medians follow whichever modes still carry the heat, so more scattering can raise them.", "Branches are counted from the lowest at each wavevector.", "The phonons' mesh has 125 wavevectors, and a listed mode's share of the heat is that of all its equivalent wavevectors together. The modes nearest Γ also stand for the longer waves that the mesh misses, so their shares, and those of the lowest frequencies, depend on the mesh.", "Tunnelling between branches is in the conductivity, and is left out of the shares of the heat and of the medians. Tunnelling isn't calculated again for any figure in grains, with one isotope or without four-phonon scattering.", "The grains' walls are taken to scatter every phonon.", "Wavevectors q are in the reciprocal axes of the conventional cell.", "The remaining notes are on the crystal's structure and ground state.", "The gap in r²SCAN is typically 20 to 30% too narrow, by our tests."], "values": {"conductivity_W_per_m_K": 3.6, "isotopically_pure_conductivity_W_per_m_K": 3.6, "conductivity_in_100_nm_grains_W_per_m_K": 2.6, "lattice_thermal_diffusivity_mm2_per_s": 1.5, "isochoric_heat_capacity_MJ_per_m3_K": 2.5, "heat_carriers": {"median_free_path_nm": 39, "median_speed_km_per_s": 2.9, "median_lifetime_ps": 11, "percent_of_heat_capacity_that_carries_half_the_heat": 0.5}, "frequency_below_which_heat_is_carried_cm-1": {"50%": 51, "90%": 136}, "percent_of_heat_by_frequency_cm-1": {"0 to 40": 28, "40 to 60": 36, "60 to 80": 11, "80 to 100": 9, "100 to 120": 4, "120 to 140": 2, "140 to 160": 2, "160 to 180": 2, "180 to 200": 1, "over 200": 5}, "percent_of_heat_by_branch": {"1": 32, "2": 21, "3": 18, "4": 3, "5": 1, "6": 1, "7 to 120": 23}, "modes_that_carry_the_most_heat": [{"branch": 1, "at": "q = (1/5, 1/5, 0)", "equivalent_wavevectors": 12, "frequency_cm-1": 26, "speed_km_per_s": 2.9, "lifetime_ps": 56, "percent_of_heat": 18.1}, {"branch": 3, "at": "q = (1/5, 1/5, 0)", "equivalent_wavevectors": 12, "frequency_cm-1": 56, "speed_km_per_s": 6.1, "lifetime_ps": 12, "percent_of_heat": 17.1}, {"branch": 2, "at": "q = (1/5, 1/5, 0)", "equivalent_wavevectors": 12, "frequency_cm-1": 31, "speed_km_per_s": 3.5, "lifetime_ps": 20, "percent_of_heat": 9.9}, {"branch": 1, "at": "q = (2/5, 1/5, 1/5)", "equivalent_wavevectors": 24, "frequency_cm-1": 47, "speed_km_per_s": 3.0, "lifetime_ps": 13, "percent_of_heat": 6.8}, {"branch": 2, "at": "q = (2/5, 1/5, 1/5)", "equivalent_wavevectors": 24, "frequency_cm-1": 48, "speed_km_per_s": 2.9, "lifetime_ps": 10, "percent_of_heat": 4.9}, {"branch": 7, "at": "q = (2/5, 1/5, 1/5)", "equivalent_wavevectors": 24, "frequency_cm-1": 95, "speed_km_per_s": 3.7, "lifetime_ps": 3.9, "percent_of_heat": 3.1}, {"branch": 4, "at": "q = (2/5, 0, 0)", "equivalent_wavevectors": 6, "frequency_cm-1": 73, "speed_km_per_s": 4.1, "lifetime_ps": 8.8, "percent_of_heat": 2.4}, {"branch": 2, "at": "q = (2/5, 0, 0)", "equivalent_wavevectors": 6, "frequency_cm-1": 43, "speed_km_per_s": 3.4, "lifetime_ps": 12, "percent_of_heat": 2.3}], "heat_capacity_weighted_anharmonic_linewidth_percent_of_frequency": 3.9, "cubic_forces_at_classical_thermal_displacements_percent_of_harmonic": 20, "four_phonon_percent_of_heat_carrying_phonons_scattering": 5, "tunnelling_percent_of_conductivity": 21}, "structure": {"cell": {"a": 10.801}, "sites": [["La", "8a", 0, 0, 0], ["Y", "24d", 0.2787, 0, 0.25], ["O", "48e", 0.1046, 0.1466, 0.6312]], "relaxed_in": "r²SCAN", "starting_structure": "an ordered model of a disordered alloy, made by putting other elements into a structure from the Materials Project or the Crystallography Open Database and relaxing it with the learned potential PET-OMat"}, "ground_state": {"method": "r²SCAN", "program": "dft", "energy_above_hull_meV_per_atom": 26, "magnetic_order": "none"}, "notes_on_the_results": {"notes": ["The conductivity would be 4% higher without four-phonon scattering, and 1% higher in the relaxation-time approximation.", "Our own correction for the longest sound waves, which phono3py's mesh samples poorly, gives 18% of the conductivity.", "A separate calculation of its harmonic spectrum, by frozen waves, found no imaginary mode at its own wavevectors."]}, "run_times": {"this_property": ["Drawing of randomly displaced supercells: 3 s on 4 vCPUs (Intel Xeon).", "r²SCAN single point, 40 runs: from 13 s (120 atoms, 2 k-points) to 70 s (200 atoms, 4 k-points) on 16 vCPUs (AMD EPYC), summing to 22 min.", "r²SCAN DFPT permittivity and Born charges with their ground state (40 atoms, 3×3×3 k-mesh, 3×3×3 k-mesh for the density and further k-points of its own for the field's response): 27 s on 16 vCPUs (AMD EPYC).", "phono3py and FourPhonon, phonon Boltzmann transport with three-phonon scattering and randomly sampled four-phonon processes, after a fit of force constants to given forces (40 atoms, 125 three-phonon q-points): 2.4 min on 16 vCPUs (Intel Xeon).", "Together these used 6.7 vCPU-hours."]}}